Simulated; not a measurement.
{"formula": "LaScO3", "space_group": "Pnma", "property": "vacancy", "of": {"defect": "Sc vacancy", "charge": 0}, "method": {"name": "r²SCAN supercell, relaxed in a fixed cell", "program": "dft", "known_error": "In 25 pure metals the vacancy's energy was 0.3 eV from the measured one on average and up to 1.1 eV off, and five vacancies other than O's in compounds with a gap were 0.2 to 1.1 eV too low; no alloy or metallic compound was checked, and of magnetic compounds only two oxides, whose O vacancies were 0.3 and 0.9 eV too high."}, "notes": ["It is in a supercell of 80 atoms that repeats every 11.4 Å.", "In the compound the chemical potential of Sc is at most its element's, and wherever it is lower, the vacancy costs less by as much.", "Only the neutral defect was calculated, though in a crystal with a gap a charged one may cost less.", "The remaining notes are on the crystal's structure and ground state.", "The gap in r²SCAN is typically 20 to 30% too narrow, by our tests."], "caution": "Some of these results are doubtful; see the notes after them.", "values": {"formation_energy_with_its_atom_put_in_its_element_eV": 13.93, "the_same_with_no_atom_moved_eV": 15.53, "element_as": "hcp Sc (space group P6_3/mmc, ferromagnetic in r²SCAN, unlike the real metal; the moments lower that metal by about 40 meV per Sc atom)", "change_of_net_moment_muB": 1.0}, "structure": {"cell": {"a": 5.796, "b": 8.097, "c": 5.678}, "sites": [["La", "4c", 0.0438, 0.25, 0.4891], ["Sc", "4a", 0, 0, 0], ["O", "4c", 0.4679, 0.25, 0.598], ["O", "8d", 0.2042, 0.5522, 0.7043]], "relaxed_in": "r²SCAN", "starting_structure": "a measured one from the Crystallography Open Database"}, "ground_state": {"method": "r²SCAN", "program": "dft", "energy_above_hull_meV_per_atom": 0, "magnetic_order": "none"}, "notes_on_the_results": {"notes": ["Relaxing moves the nearest atoms: 6 O by between 0.55 Å inwards and 0.24 Å outwards. That counts only the distance from the site, and the whole move is up to 1.33 Å. The distances that shorten by 0.4 Å or more, to under 3.6 Å, are 1 O–O from 2.95 to 1.33 Å, 1 La–O from 4.62 to 3.49 Å, 1 O–Sc from 4.08 to 3.03 Å, 1 O–O from 3.37 to 2.86 Å, 1 O–O from 3.93 to 3.05 Å and 1 O–O from 4.22 to 3.53 Å.", "The crystal's gap in r²SCAN is 4.50 eV, and the vacancy leaves 1.0 empty states in it, about 0.9 eV above the valence band, and 1.0 empty states in it, about 4.2 eV above the valence band. Further empty levels lie down to about 0.2 eV under the conduction band, and its filled levels lie up to about 0.1 eV above the valence band.", "Many real oxides, nitrides and halides trap a hole on one or two anions beside a cation's vacancy, and a functional without exact exchange tends to spread it. So such a vacancy's empty levels may lie much deeper in the gap, and nothing here shows that it is a shallow acceptor.", "A learned potential (PET-OMat) gave DFT its first guess. It also pushed the atoms around this vacancy to look for other minima, and the lowest that it reached in that way led DFT to the form that counts. Such a search can miss a still lower one. Four further starting structures for DFT had a new bond between two of the vacancy's anions. Those gave no clearly lower form. Also relaxed: the same site from a starting structure with bonded anions, 0.03 eV higher (its largest move is O's 1.49 Å and its shortest new contact is O–O at 1.33 Å); the same site from a starting structure with bonded anions, 0.12 eV higher (its largest move is O's 1.03 Å and its shortest new contact is O–O at 1.33 Å); the same site from a starting structure with bonded anions, 0.19 eV higher (its largest move is O's 1.12 Å and its shortest new contact is O–O at 1.34 Å); the same site from its first guess, 0.72 eV higher."]}, "run_times": {"this_property": ["The learned potential PET-OMat, relaxations of a supercell with a vacancy (79 atoms, 1 defect position): 74 s on 16 vCPUs (AMD EPYC).", "r²SCAN relaxation in a fixed cell, 13 runs (8 k-points): from 37 s (79 atoms, 4 steps) to 3.0 min (79 atoms, spin-polarised, 10 steps) on 16 vCPUs (AMD EPYC), summing to 21 min.", "r²SCAN single point, 17 runs (79 atoms, spin-polarised): from 36 s to 2.5 min (both of those: 8 k-points) on 16 vCPUs (AMD EPYC), summing to 20 min.", "r²SCAN single point, 2 runs (20 atoms): 14 s (32 k-points) and 21 s (64 k-points) on 4 vCPUs (AMD EPYC).", "Together these used 11 vCPU-hours.", "Its runs, timed or not, include those on the perfect crystal, but not any shared ones behind its element's energy."]}}